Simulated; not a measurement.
{"fragment": "Mo(N(CH3)2)N", "formula": "MoC2H6N2", "face": "β-Mo₂N(001)", "about": "Part of a network of reactions for the thermal atomic layer deposition of Mo2N on itself. The slab was cut from the crystal at rev-vdW-DF2's lattice (a = 4.244, c = 7.987 Å), and is 10.3 Å thick, with its lowest 67% of atoms held and Mo and N outermost. In rev-vdW-DF2 it had the lowest surface energy of 12 endings with the film's own formula, of 8 low-index faces that aren't polar, each in its smallest cell. In rev-vdW-DF2's tests of this slab with Cl, CO and an adatom, a finer k-mesh than the energies' moved an energy of adsorption by up to 0.03 eV (1.3%), a wider cell (where the site was the same) by 0.01 eV (0.4%), and more held layers by 0.01 eV (0.6%), where the percentages are of those energies' mean size. In rev-vdW-DF2 3.5% of the bulk crystal's phonon modes are imaginary, down to 125i cm⁻¹, so it may distort, though this slab didn't. By that functional's static energies this ending would take up more N wherever the film is stable, so a lone fragment here binds to a face that would probably be partly covered. Vibrations are taken on a rigid slab, so by the reduced mass the stretch of a bond to one of its N, other than H's, can be a quarter or more too low. The film is taken to be this form of the crystal, though it may grow in another, or be amorphous.", "method": "Plane-wave PAW DFT. rev-vdW-DF2 made the structures and vibrations, from starts that learned potentials proposed, and r²SCAN+rVV10, optB88-vdW and RPBE are single points on those structures. optB88-vdW is close kin to rev-vdW-DF2, so their agreement shows little, and RPBE has no dispersion, so it binds large fragments too weakly. A star marks what is adsorbed. Each fragment is alone in its cell on a clean face, where a film that grows is crowded and rough. Energies are electronic, with no zero-point energy unless they say so. The slab is Mo72N36, with its lowest 72 atoms held, in a cell of 1.08 nm² by 30 Å, with a dipole correction. Its k-mesh is 2×2 shifted for structures and 3×3 shifted for energies, which are extrapolated from a Gaussian smearing of 0.2 eV. Each energy had a search for lower electronic states. rev-vdW-DF2's also tested for a magnet, and the other methods have spin only where it found one. Free molecules and solids were relaxed in rev-vdW-DF2 too, in cells and meshes of their own, and each method has one cutoff for them and the slab. Atoms count as bonded within 1.22 times the sum of their covalent radii plus 0.1 Å, and hollows of different stacking aren't told apart. Wavenumbers are with the slab held still, so by the reduced mass the stretch of a bond to one of its atoms is too low, by up to about half where that atom is much the lighter.", "search": "The learned potential PET-MAD relaxed 112 starts, which were made by docking it at random sites. It then tried 96 changes to the lowest. Another learned potential relaxed 144 more starts. DFT relaxed 5 of the proposed structures.", "known_errors": ["Against 9 binding energies of H, O and small molecules on Ru, Rh and Ir, derived from measurements, the mean absolute error was 0.33 eV (29% of the mean size) in rev-vdW-DF2, 0.49 (43%) in r²SCAN+rVV10, 0.33 (29%) in optB88-vdW and 0.29 (25%) in RPBE. In rev-vdW-DF2, all of them were too strong. RPBE's error is mostly that of NH₃ and two alkanes, which it binds too weakly or not at all. In rev-vdW-DF2, 7 differences between them of over 0.2 eV (0.61 on average) were 25% off, and 100% had the right sign. So rev-vdW-DF2 missed our pass mark (0.2 eV and 25%, with differences under 50% off and 85% right in sign). Trends between faces are barely tested. No measured case had a halogen, a precursor or a large ligand, or was on Mo or a compound.", "In all 26 whole reactions that were checked against tabulated enthalpies (of metal halides, carbonyls and RuO₄), all four methods put the way from the gaseous precursor to the film too far uphill, by a mean 1.6 to 1.9 eV a molecule (47% to 57% of the mean size). Their spread doesn't show this error, and how it's shared among the steps is unknown.", "A random 75 early fragments were searched again, about three times as hard and from another seed. In rev-vdW-DF2 that found a state over 0.1 eV lower (3% of a mean formation energy) in 6 of them, by at most 0.8 eV. The larger ones among them had had about 50 to 65 starts on PET-MAD, where later ones have 112."], "first_starts_that_became_something_else_on_PET-MAD": {"Mo(N(CH3)2)* + N*": 2, "MoN* + N(CH3)2*": 1}, "formation_energy_eV": {"reaction": "Mo(solid) + 2 CH4(g) + 2 NH3(g) → Mo(N(CH3)2)N* + 4 H2(g)", "rev-vdW-DF2": 1.37, "r²SCAN+rVV10": 1.59, "optB88-vdW": 1.16, "RPBE": 2.97, "range": "1.81 eV, 102% of their mean size (0.43 eV without RPBE)", "signs": "agree"}, "in_rev-vdW-DF2": {"bonded": "Mo to 4 Mo; N to 1 Mo (×2)", "bonds_to_the_slab_Å": {"Mo1–Mo(s)": [2.64, 2.65, 2.72, 2.78], "N6–Mo(s)": [2.27], "N11–Mo(s)": [1.97]}, "own_bonds_Å": {"Mo1–N6": 2.18, "C2–N6": 1.47, "N6–C7": 1.47, "Mo1–N11": 1.8}, "bader_charge_e": -0.74, "bader_charges_e": {"Mo1": 0.81, "C2": 0.31, "N6": -1.11, "C7": 0.3, "N11": -1.03}, "work_function_eV": {"clean": 4.15, "with_it": 4.01}, "d_band_centre_of_the_bonded_atoms_when_clean_eV": -0.3, "largest_move_of_a_slab_atom_Å": 0.16, "wavenumbers_cm-1": "89 105 107 113 152 190 234 264 267 291 301 411 449 505 772 901 1010 1054 1102 1107 1194 1368 1392 1414 1427 1432 1439 2797 2800 2915 2915 3022 3025", "poses_and_their_eV_above_it_on_the_structures_mesh": [["Mo to 4 Mo; N to 1 Mo (×2)", 0.0], ["Mo to 4 Mo; N to 2 Mo", 0.11], ["Mo to 4 Mo; N to 1 Mo; N to 2 Mo", 0.19], ["Mo to 4 Mo; N to 1 Mo (×2)", 0.21]], "structure_Å": "Mo1 0.00 0.00 1.51; C2 2.74 1.05 2.69; H3 3.58 1.75 2.49; H4 2.60 1.01 3.79; H5 3.04 0.05 2.34; N6 1.50 1.49 2.04; C7 1.08 2.74 2.69; H8 0.10 3.07 2.33; H9 1.82 3.56 2.49; H10 1.03 2.61 3.78; N11 -1.26 -1.26 1.75; Mo(s) 1.53 1.52 -0.23; Mo(s) -1.51 -1.50 -0.19; Mo(s) 1.41 -1.42 -0.22; Mo(s) -1.41 1.42 -0.22"}, "run_times": ["a search for a fragment's poses with the learned potential PET-MAD (119 atoms): 772 s on 16 vCPUs (AMD EPYC).", "relaxations with a learned potential, and not DFT (119 atoms): 22 s on one shared H100.", "rev-vdW-DF2 relaxation of a slab, 6 runs (108 to 119 atoms): 56 to 850 s each on 16 vCPUs (AMD EPYC, Intel Xeon).", "rev-vdW-DF2 single point on a slab, with a search for lower electronic states, 3 runs (108 to 119 atoms): 44 to 2,130 s each on 16 vCPUs (AMD EPYC, Intel Xeon).", "r²SCAN+rVV10 single point on a slab, with a search for lower electronic states, 2 runs (108 to 119 atoms): 206 to 280 s each on 16 vCPUs (AMD EPYC).", "optB88-vdW single point on a slab, with a search for lower electronic states, 2 runs (108 to 119 atoms): 107 to 192 s each on 16 vCPUs (Intel Xeon).", "RPBE single point on a slab, with a search for lower electronic states, 2 runs (108 to 119 atoms): 61 to 89 s each on 16 vCPUs (AMD EPYC).", "rev-vdW-DF2 force constants of an adsorbate by finite differences in the DFT code, 2 runs (119 atoms): 762 to 810 s each on 16 vCPUs (AMD EPYC, Intel Xeon)."]}